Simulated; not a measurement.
{"film": "amorphous In–Ga oxide (In:Ga = 1:1)", "defect": "an added H₂ molecule", "series": "H₂ molecules in amorphous In–Ga oxide (In:Ga = 1:1), from site to site", "method": "Plane-wave PAW DFT in our DFT code, at the one k-point (¼, ¼, ¼) and at the film's own fixed lattice. r²SCAN found the structures, with the middle of a smooth cutoff at 330 eV in the searches and then at 540 eV. HSE06, DD-PBE0 and HISS are single points at those structures, at 510 eV. DD-PBE0 has 1/ε∞ = 0.275 of exact exchange, by the film's calculated ε∞, and HISS is a double range-separated hybrid. An even number of electrons was relaxed without spin, and then tested for a lower magnetic state in r²SCAN, but in the hybrids only at saddles with a narrow gap. \"HSE06, relaxed\" is no single point, but has each structure converged again in HSE06. At each charge DFT relaxed starting structures about the site, and for a full shell that stayed there a learned potential proposed more. The lowest form at the site was taken, which needn't be the lowest in the cell. Where hops were searched, it then settled, step by step, into any lower minimum that it reaches with its electrons kept, either over less than 0.2 eV or, if that minimum is no hop away, by a way no higher than its lowest hop. Values are for the settled form unless they say otherwise. Only intact H₂ was searched, and a split pair may lie lower. Its turning is treated as a harmonic vibration, which is crude in a wide void. A formation energy has the Fermi level at the conduction edge, counts O from ½O₂ and H from ½H₂ at rest, and has Kumagai and Oba's correction for a charge's images. A level (q/q′) is the Fermi level at which those charges tie. Levels are counted from the same method's conduction edge in the perfect cell, with its atoms at rest, so a negative one is in the gap and a positive one in the band. That edge is at Γ, from a 2×2×2 mesh. Electrons that spread over more than a quarter of the atoms are the band's, and give no value. Atoms' shares and charges, lengths and harmonic wavenumbers are r²SCAN's. A free energy adds the ideal gas and three modes for each atom that comes or goes, and no other change in the film's vibrations or edges. To see whether the glass itself had relaxed, each full shell's form was undone, with any missing O put back in the best of up to 25 holes. A form one hop away wasn't, and may include such a gain. It's the end of one of the lowest few hops, and others may end lower. In, Ga and Zn count as bonded to O within 2.65, 2.35 and 2.5 Å, and to H within 2.45, 2.2 and 2.25. A bond to O is broken or made if it passes that by 0.15 Å on both sides. Coordinates are in Å from the O, the vacant site, the H or the middle of two H.", "film's_making": "The film is modelled by 8 cubic, periodic and stoichiometric cells of 180 atoms, with no surface and no hydrogen of their own. A learned potential cooled each from a melt, at 10 K/ps from 1,900 to 700 K, at no pressure. r²SCAN relaxed the cells to zero pressure, though a cube keeps a shear stress of about 1 GPa, and aged them: it put a vacancy (neutral, and +2) or a proton at each O, or a hydride beside each metal atom, relaxed, undid that and relaxed again, and kept any form that was over 0.04 eV lower with no O–O or metal–metal bond. A wider search can still find lower ones. A sputtered or ALD film isn't made so, and its structure may differ.", "known_errors": "At 34 sites r²SCAN's search was repeated with twice the effort and another seed. Of their 60 forms, 49 kept their energy within 0.05 eV. Seven came out lower, by up to 0.4 eV (about 30% of r²SCAN's gap), and four higher, by up to 0.75. Forms in five compositions were relaxed again in cells eight times as large, in r²SCAN at the lower cutoff and with no new search. Some bare vacancies then gave their electrons to the band, and fell by 0.4 to 1.5 eV (30% of r²SCAN's gap or more), so the small cell can hold forms that a film wouldn't. They were all three neutral ones whose filled level lay within 0.3 eV of the conduction edge, three of 13 from there to 0.7, and seven of nine at +1 within 0.6, but none of 13 deeper forms. With electrons kept at the defect, 39 levels moved by 0.05 eV (root mean square; 4% of that gap), and 81 formation energies by 0.06, but 20 others, in which more than five atoms move over 0.5 Å, by 0.18 (15%). At the same structures, 16 r²SCAN levels differed in VASP by 0.04 eV, and 40 formation energies by 0.07 (root mean squares; 3 and 5% of the gap). From each method's conduction edge, 29 levels lay on average 0.57 eV higher in r²SCAN than in the RPA with G₀W₀'s edge, and 0.40 higher in HSE06 (19 and 14% of G₀W₀'s gap). DD-PBE0's and HISS's differed from the RPA's by 2 and 5% of it (root mean squares), though their gaps are 17% wider.", "lab_check": "We found no measured energy of H₂ in such a film, so that is unchecked. In crystalline ZnO, r²SCAN's harmonic H–H stretch was 1.4% under the one that measured lines imply.", "cell": {"atoms": "In36 Ga36 O108", "side_Å": 13.14, "film's_density_g/cm³": 6.02}, "site": "cell 1, site 130, an O that was chosen beside its cell's widest void", "cell's_gap_eV": {"r²SCAN": 1.6, "HSE06": 2.63, "DD-PBE0": 3.58, "HISS": 3.61, "HSE06, relaxed": 2.66}, "charges": [{"charge": "0", "starting_structures": "33, of which 8 went to another place or bonding", "hydrogen_is": "H₂", "hydrogen": [{"nearest_O_Å": 2.14, "other_H_Å": 0.749, "Bader_charge_e": 0.04}, {"nearest_O_Å": 2.406, "other_H_Å": 0.749, "Bader_charge_e": -0.06}], "from_the_chosen_site_Å": 2.35, "film's_change": {"furthest_move": "O by 0.15 Å"}, "atoms_within_3.5_Å_xyz": "H -0.24 -0.22 0.18; H 0.24 0.22 -0.18; O -2.01 -1.38 0.53; O 1.33 -0.25 -2.27; O 1.34 1.72 1.60; Ga -0.36 1.95 2.08; O 1.60 -1.44 1.93; Ga -2.49 -1.09 -1.24; O -2.24 0.86 -1.85; O 0.05 2.92 -0.91; In -0.41 0.58 -2.98; In 0.68 -2.31 -1.93; O -0.60 0.31 3.03; O -1.17 -1.39 -2.56; Ga 2.92 -0.76 0.86; O -1.92 2.25 1.17; In 1.95 2.63 -0.14; O 0.19 -3.26 -0.19; O 3.24 0.76 -0.16; In -2.10 -1.03 2.51", "H's_wavenumbers_cm⁻¹": [4265, 612, 489, 418, 389, 241], "formation_energy_eV": {"r²SCAN": 0.14, "HSE06": 0.24, "DD-PBE0": 0.23, "HISS": 0.16, "HSE06, relaxed": 0.25}, "to_add_for_a_free_energy_eV": {"for its H, against 0.05 bar of H₂": {"100 °C": 0.6, "250 °C": 0.8, "400 °C": 1.01}}}], "note_on_the_runs": "A run of rough relaxations has up to four, with the time of all and the steps of the longest.", "run_times": ["rough r²SCAN relaxations of a search, in our DFT code, 10 runs (180 to 182 atoms): 54 to 547 s each on 8 vCPUs (AMD EPYC).", "relaxations with a learned potential, and not DFT (182 atoms): 9 s on one shared H100.", "r²SCAN relaxation and single point, in our DFT code (182 atoms): 268 s on 8 vCPUs (AMD EPYC).", "single points in HSE06, DD-PBE0, HISS, with the search for lower states, in our DFT code, 2 runs (180 to 182 atoms): 38 to 43 s each on one H200.", "HSE06 relaxation and single point, in our DFT code, 2 runs (180 to 182 atoms): 20 to 22 s each on one H200.", "r²SCAN force constants by finite differences, in our DFT code (182 atoms): 484 s on 8 vCPUs (AMD EPYC).", "the molecule H₂ in each method, in our DFT code (2 atoms): 149 s on 8 vCPUs (AMD EPYC).", "rough r²SCAN relaxations of a search, in our DFT code (180 atoms): 9 s on one H200.", "r²SCAN relaxation and single point, in our DFT code (180 atoms): 14 s on one H200.", "single points in r²SCAN, HSE06, DD-PBE0, HISS, with the search for lower states, in our DFT code (180 atoms): 132 s on one H200.", "single points in HSE06, with the search for lower states, in our DFT code (180 atoms): 41 s on one H200."]}